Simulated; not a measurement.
{"formula": "Na3Ca(CO3)(PO4)", "space_group": "P2_1/m", "property": "electric field gradients and quadrupole couplings", "method": {"name": "r²SCAN", "program": "dft", "known_error": "In our tests on 74 crystals, 83 quadrupole couplings of various elements lay typically 10% from the measured ones, and within 25% four times in five, though small ones can be far off."}, "notes": ["The gradients are for atoms at rest. Vzz is the tensor's principal value of largest size. A coupling is the size of eQVzz/h, for the isotope's tabulated quadrupole moment Q (Stone, IAEA, INDC(NDS)-0833, 2021). A site's number counts its element's sites in the structure's order.", "The remaining notes are on the crystal's structure and ground state.", "The gap in r²SCAN is typically 20 to 30% too narrow, by our tests."], "caution": "Some of these results are doubtful; see the notes after them.", "values": {"sites": {"Na1": {"Vzz_1e21_V_per_m2": 1.91, "asymmetry": 0.41, "Vzz_axis": "along b", "isotope": "23Na", "quadrupole_coupling_size_MHz": 4.79, "highest_NQR_line_MHz": 2.46}, "Na2": {"Vzz_1e21_V_per_m2": -0.69, "asymmetry": 0.93, "Vzz_axis": "at 33° to its shortest bond (to O)", "isotope": "23Na", "quadrupole_coupling_size_MHz": 1.73, "highest_NQR_line_MHz": 0.983}, "Ca": {"Vzz_1e21_V_per_m2": 3.42, "asymmetry": 0.14, "isotope": "43Ca", "quadrupole_coupling_size_MHz": 3.37, "highest_NQR_line_MHz": 0.721}, "C": {"Vzz_1e21_V_per_m2": 3.18, "asymmetry": 0.04}, "P": {"Vzz_1e21_V_per_m2": 0.42, "asymmetry": 0.65}, "O1": {"Vzz_1e21_V_per_m2": 8.16, "asymmetry": 0.15, "isotope": "17O", "quadrupole_coupling_size_MHz": 5.05, "highest_NQR_line_MHz": 1.51}, "O2": {"Vzz_1e21_V_per_m2": 11.8, "asymmetry": 0.94, "isotope": "17O", "quadrupole_coupling_size_MHz": 7.32, "highest_NQR_line_MHz": 1.95}, "O3": {"Vzz_1e21_V_per_m2": 8.03, "asymmetry": 0.12, "isotope": "17O", "quadrupole_coupling_size_MHz": 4.97, "highest_NQR_line_MHz": 1.49}, "O4": {"Vzz_1e21_V_per_m2": -11.5, "asymmetry": 1.0, "isotope": "17O", "quadrupole_coupling_size_MHz": 7.15, "highest_NQR_line_MHz": 1.89}, "O5": {"Vzz_1e21_V_per_m2": 11.8, "asymmetry": 0.95, "isotope": "17O", "quadrupole_coupling_size_MHz": 7.32, "highest_NQR_line_MHz": 1.95}, "O6": {"Vzz_1e21_V_per_m2": 8.04, "asymmetry": 0.08, "isotope": "17O", "quadrupole_coupling_size_MHz": 4.98, "highest_NQR_line_MHz": 1.49}}}, "structure": {"cell": {"a": 5.075, "b": 6.999, "c": 9.154, "beta": 90.54}, "sites": [["Na", "2e", 0.2394, 0.25, 0.4165], ["Na", "4f", 0.2405, 0.5018, 0.7503], ["Ca", "2e", 0.7665, 0.25, 0.8681], ["C", "2e", 0.7413, 0.25, 0.5611], ["P", "2e", 0.311, 0.25, 0.0965], ["O", "2e", 0.2234, 0.25, 0.9335], ["O", "2e", 0.5282, 0.25, 0.637], ["O", "2e", 0.6155, 0.25, 0.0994], ["O", "2e", 0.7286, 0.25, 0.4209], ["O", "2e", 0.9678, 0.25, 0.6266], ["O", "4f", 0.2113, 0.0724, 0.1789]], "relaxed_in": "r²SCAN", "starting_structure": "a calculated one from the Materials Project"}, "ground_state": {"method": "r²SCAN", "program": "dft", "energy_above_hull_meV_per_atom": 0, "magnetic_order": "none"}, "notes_on_the_results": {"notes": ["Where the asymmetry is near 1, Vzz's sign and axis say little.", "The remaining notes are on the crystal's structure and ground state.", "Learned potentials relaxed some other structures of this formula and put them higher, and DFT didn't calculate them, so one may still be lower."]}, "run_times": {"this_property": ["r²SCAN single point with electric field gradients (26 atoms, 120 k-points): 15 s on 16 vCPUs (Intel Xeon)."]}}